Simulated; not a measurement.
{"formula": "CeS", "space_group": "Fm-3m", "property": "orbital make-up of the electronic states", "method": {"name": "r²SCAN, with Löwdin's projections of the states", "program": "our DFT code", "known_error": "In our tests on 61 crystals, our DFT code and VASP agreed within 0.05 eV on a centre and 1 point on a share nine times in ten, but another choice of orbitals often changes a share by 10 to 60% of itself, and typically moves a centre by 0.1 eV, or by 0.3 for an early metal's d and 0.7 for a metal's p."}, "notes": ["Our DFT code projects the states on free atoms' orbitals, made orthogonal by Löwdin's method, and our own script averages over energy, so counts and shares are approximate.", "A shell's centre is the mean energy of the middle 80% of its filled states, over all its element's atoms, and its marks are the means around their 10% and 90% points. Its count includes its share of the bonds, so a formally empty shell has one too.", "Energies are from the Fermi level, and states are counted down to −12 eV, or −17 for Ce 5d and S 3p. A shell may have gaps between its marks, so its centre is a mean and needn't be a level. Weight in a distant band can pull a mark far out, and the centre too.", "Densities of states are of both spins, and are converged to about 5%, except beside narrow peaks and in dips. Those at the Fermi level are averaged over about 0.1 eV, so beside a steep edge they take in its tail.", "The rest of the states lies in shells that aren't named, such as most elements' outer s, or in no orbital, as between the atoms. Most metals' empty p shells aren't projected on, so their neighbours' counts and shares take in part of that weight.", "The d shell of Ce is wide enough to take in part of the neighbours' states, so its weight in the filled states and at the Fermi level can be too high.", "These states are calculated without spin–orbit coupling, which would split Ce 4f.", "The remaining notes are on the crystal's structure and ground state.", "r²SCAN leaves the 4f electron of trivalent Ce at the Fermi level, which can make an insulator a metal. A partly filled 4f shell has several states in r²SCAN, and a calculation can end in one that is up to 0.1 eV per atom above the lowest.", "r²SCAN can give a metal moments that are too large, or that the real one lacks, and can choose the wrong order."], "structure": {"cell": {"a": 5.808}, "sites": [["Ce", "4a", 0, 0, 0], ["S", "4b", 0.5, 0.5, 0.5]], "relaxed_in": "r²SCAN", "starting_structure": "a measured one from the Crystallography Open Database"}, "values": {"filled_shells": {"Ce 5d": {"electrons_per_atom": 2.1, "centre_eV": null, "lower_mark_eV": null, "upper_mark_eV": -0.3}, "Ce 4f": {"electrons_per_atom": 1.2, "centre_eV": -0.53, "lower_mark_eV": -2.4, "upper_mark_eV": -0.2}, "S 3p": {"electrons_per_atom": 4.5, "centre_eV": -4.73, "lower_mark_eV": -5.6, "upper_mark_eV": -4.1}}, "states_at_the_fermi_level_per_eV_per_atom": 0.85, "mean_states_per_eV_per_atom_in_ranges_from_the_fermi_level": {"−1.5 to 0 eV": 0.65, "−0.3 to 0 eV": 0.73, "0 to 0.3 eV": 1.18, "0 to 1.5 eV": 3.17}, "shares_at_the_fermi_level_percent": {"Ce 4f": 49, "Ce 5d": 44, "S 3p": 2, "the rest": 4}, "states_at_the_fermi_level_per_eV_per_atom_of_its_element": {"Ce 5d": 0.75, "Ce 4f": 0.84, "S 3p": 0.039}}, "ground_state": {"method": "r²SCAN", "program": "our DFT code", "energy_above_hull_meV_per_atom": 0, "magnetic_order": "antiferromagnetic"}, "notes_on_the_results": {"notes": ["Part of Ce 5d lies far down, among the s bands, which pull its lower mark down to −10.1 eV, and can pull its centre too, which comes out at −3.57 eV, so neither is given as a value.", "Within 1.5 eV of the Fermi level the density of states, per eV and atom and averaged over about 0.1 eV, is highest (5.66) at the upper end of that range. Within 1.5 eV of the Fermi level it is lowest (0.14) at the lower end of that range."]}, "run_times": {"this_property": ["Our DFT code, r²SCAN single point with density of states (8 atoms, 7×7×7 k-mesh, 13×13×13 k-mesh for the density of states, spin-polarised): 37 s on 16 vCPUs (AMD EPYC)."]}}